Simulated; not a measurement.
{"formula": "NbTcO4", "space_group": "I4_1md", "property": "relaxed structure and formation energy", "method": {"name": "r²SCAN", "program": "dft", "known_error": "On oxides and halides in our tests, it missed measured formation enthalpies by 0.07 eV per atom and volumes by 1% on average. Its competing phases and elements may have used any of our builds. Put on one zero, their energies agreed within 0.13 meV per atom in nine of ten, but about one magnetic run in fifty ended in another state."}, "notes": ["A learned potential took the relaxation's first steps, and DFT finished it. No distortion of lower symmetry was looked for, except any that an order of spins or orbitals brings, so the crystal may be unstable against one.", "The hull is built from a list of measured and predicted phases of these elements, in the same method. Most of those were relaxed by a learned potential and then loosely by DFT, which in a few left the potential's cell as it was.", "In our tests the cohesive energies of 22 transition metals missed by 0.4 eV per atom on average, and a compound carries its elements' errors in proportion.", "The density takes Tc's mass number as 98.", "A label such as O1 counts that element's sites, in the structure's order.", "The formation energy is relative to bcc Nb, hcp Tc and O₂ molecules.", "Our list of phases has no other structure of this formula, so none was compared.", "Technetium has no stable isotope, so this crystal is radioactive.", "r²SCAN can choose the wrong magnetic order, or give one to a crystal that really has none."], "caution": "Some of these results are doubtful; see the notes after them.", "structure": {"cell": {"a": 6.864, "c": 5.757}, "sites": [["Nb", "4a", 0, 0, 0], ["Tc", "4a", 0, 0, 0.466], ["O", "8b", 0, 0.285, 0.4746], ["O", "8b", 0, 0.2972, 0.9822]], "relaxed_in": "r²SCAN", "before_relaxation": {"source": "a calculated one from the Alexandria database", "space_group": "I4_1md", "cell": {"a": 6.964, "c": 5.732}, "sites": [["Nb", "4a", 0, 0, 0], ["Tc", "4a", 0, 0, 0.4637], ["O", "8b", 0, 0.2806, 0.4763], ["O", "8b", 0, 0.2968, 0.9788]]}}, "values": {"formation_energy_eV_per_atom": -2.303, "energy_above_hull_meV_per_atom": 8, "cohesive_energy_eV_per_atom": 6.31, "band_gap_eV": 0.99, "gap_is_direct": false, "least_direct_gap_eV": 1.09, "density_g_per_cm3": 6.24, "volume_Å3_per_atom": 11.3, "magnetic_order": "antiferromagnetic", "kind_of_order_is_decided_in_this_method": true, "net_moment_μB_per_formula_unit": 0.0, "dimensions_of_bonding": 3, "is_polar": true, "nearest_neighbours_Å": {"Nb–O": 1.96, "Tc–O": 1.96}, "neighbours": {"Nb": "6 O (2 at 1.96, 2 at 2.04 and 2 at 2.08 Å) and 1 Tc at 2.68 Å [NbO₆ octahedron, angles 84 to 98°]", "Tc": "6 O (2 at 1.96, 2 at 2.03 and 2 at 2.07 Å) and 1 Nb at 2.68 Å [TcO₆ octahedron, angles 85 to 93°]", "O1": "2 Tc at 1.96 and 2.03 Å and 1 Nb at 1.96 Å", "O2": "2 Nb at 2.04 and 2.08 Å and 1 Tc at 2.07 Å"}, "shortest_distances_of_other_pairs_Å": {"Nb–Nb": 3.72, "Tc–Tc": 3.72}, "lowest_mixture_of_other_formulas": [{"formula": "Nb2O5", "space_group": "C2/c", "share_of_atoms": 0.583, "formation_energy_eV_per_atom": -2.889, "structure_is_from": "the Materials Project"}, {"formula": "TcO2", "space_group": "P2_1/c", "share_of_atoms": 0.375, "formation_energy_eV_per_atom": -1.667, "structure_is_from": "the Materials Project"}, {"formula": "Tc", "share_of_atoms": 0.042}], "energy_above_that_mixture_meV_per_atom": 8}, "notes_on_the_results": {"notes": ["Through its 6 O, Nb shares edges with 2 Tc, and corners with 4 Nb (Nb–O–Nb 129°) and 4 Tc. Through its 6 O, Tc shares edges with 2 Nb, and corners with 4 Nb and 4 Tc (Tc–O–Tc 138°).", "The band gap is indirect, from the zone-boundary point k = (0.5, 0, 0.5) to a point near k = (0.2, 0.03, 0). The least direct gap lies at the zone-boundary point k = (0.5, 0, 0.5). Here k is in the reciprocal axes of the conventional cell.", "Without a U, the gap in r²SCAN of a compound with moments on an open d shell can be several times too narrow."]}, "run_times": {"relaxation_and_ground_state": ["The learned potential PET-MAD, first guess at the structure, which DFT may not use (12 atoms): 10 s on 4 vCPUs (Intel Xeon).", "r²SCAN single point, 14 runs (12 atoms): from 10 s (192 k-points, spin-polarised, light settings) to 34 s (360 k-points, spin-polarised) on 4 vCPUs, summing to 4.3 min.", "r²SCAN single point, 10 runs (spin-polarised): from 7 s (24 atoms, 96 k-points, light settings) to 50 s (48 atoms, 64 k-points, light settings) on 16 vCPUs, summing to 2.4 min.", "r²SCAN relaxation, 13 runs (spin-polarised): from 8 s (12 atoms, 7×7×7 k-mesh, 2 steps) to 87 s (24 atoms, 75 k-points, 7 steps) on 16 vCPUs, summing to 6.0 min.", "r²SCAN single point with band energies, 4 runs (12 atoms, 7×7×7 k-mesh, spin-polarised): from 11 s (bands at 15 k-points) to 18 s (bands at 54 k-points) on 16 vCPUs, summing to 52 s.", "Together these used 2.8 vCPU-hours."]}}